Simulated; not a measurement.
{"formula": "Sc2HfCuAu2Zn3", "space_group": "Amm2", "property": "optical response and colour of a metal", "method": {"name": "r²SCAN", "program": "dft", "known_error": "In our tests on 21 metals, its reflectance near 633 nm missed the measured one by 4 percentage points in the median, but by 19 to 28 in copper, TiN and AuAl₂, and in an earlier test by 38 in VN."}, "notes": ["The spectrum is that of independent particles, without local fields or spin–orbit coupling. The free electrons' damping isn't calculated, but taken as 0.1 eV. The transitions between bands are smeared by 0.1 eV, and their lifetimes, which would smooth peaks and dips, are left out.", "A reflectance is a flat surface's at normal incidence, and the colour is that of its mirror reflection in daylight. They and ε are means over polarisations. The film is free-standing and has that mean ε, and the sunlight is AM1.5G. The sphere is far smaller than the wavelength, and a value for a range is a mean over photon energy.", "r²SCAN puts the filled d bands of Au too high, so any transitions from them begin too low, in a true metal by some tenths of an eV.", "The lowest plasmon is taken as the first energy at which ε₁ rises through zero with an ε₂ under 2, or under 5 if that zero is sharp. The strongest peak of energy loss can lie far higher. Over 8 eV ε₁ often grazes zero, so the plasmon can be many eV wide, and another zero could have counted. Its energy hasn't been tested against measurement."], "structure": {"cell": {"a": 3.54, "b": 12.364, "c": 7.106}, "sites": [["Sc", "4d", 0, 0.1995, 0], ["Hf", "2a", 0, 0, 0.4008], ["Cu", "2a", 0, 0, 0.7959], ["Au", "4e", 0.5, 0.1663, 0.3014], ["Zn", "2b", 0.5, 0, 0.047], ["Zn", "4e", 0.5, 0.1244, 0.677]], "relaxed_in": "r²SCAN", "starting_structure": "a calculated one from the Open Quantum Materials Database"}, "values": {"unscreened_plasma_energy_of_free_electrons_eV": 3.85, "least_unscreened_plasma_energy_over_polarisations_eV": 2.43, "polarisation_of_plasmon_and_onset": "along a", "lowest_plasmon_eV": 12.87, "interband_onset_eV": null, "reflectance_percent": {"450 nm": 54, "550 nm": 57, "633 nm": 61, "650 nm": 60}, "permittivity_at_633_nm": {"ε1": -4.5, "ε2": 23}, "interband_ε2": {"0.5 eV": 49, "0.75 eV": 41, "1 eV": 29, "1.25 eV": 25, "1.5 eV": 26, "2 eV": 22, "3 eV": 9.7, "5 eV": 8.5}, "plasmonic_quality_−ε1/ε2_at_633_nm": 0.2, "colour_CIELAB": {"L*": 81, "a*": 1, "b*": 4, "C*": 4}, "sunlight_absorbed_by_an_opaque_piece_percent": 40, "daylight_through_a_10_nm_film_percent": 24, "width_of_hyperbolic_range_eV": 0.0, "absorption_of_a_small_sphere_in_water_um2_per_um3": {"400 to 700 nm": 19, "700 to 1350 nm": 5.1}, "mean_interband_ε2_from_800_to_2500_nm": 33}, "ground_state": {"method": "r²SCAN", "program": "dft", "energy_above_hull_meV_per_atom": 17, "magnetic_order": "none"}, "notes_on_the_results": {"notes": ["The free electrons' plasma energy is 3.85 eV (5.6 along a, 2.4 along b and 2.7 along c). The plasmon is given for light polarised along a, where the crystal conducts best. That polarisation's ε₁ first rises through zero at 2.98 eV, but with an ε₂ of 8.5 that is too damped to count as a plasmon. The lowest zero that is sharp, or has little loss, is the plasmon at 12.87 eV.", "For light polarised along a, the ε₂ of the transitions between bands is already over 1 at 0.3 eV, the lowest energy that is looked at, so no onset is given. A clear window, in which it stays under 1 just above the plasmon, is looked for only where the plasmon lies under 5 eV.", "The absorption of a small sphere of it in water has no strong, clear peak between 0.5 and 5 eV, but rises to 57 μm² per μm³ by 5 eV. The sphere's plasmon needs ε₁ near −3.5 and a small ε₂.", "From 0.56 eV to 1.81 eV, ε₁ is negative for one polarisation and positive for another, and that is the widest of several such stretches. But to count as hyperbolic it has to be larger in size than ε₂ in both, and no such range is 0.05 eV wide. Within that stretch it comes nearest at 1.28 eV, where ε is −11 + 22i along a, 2.5 + 31i along b and 7.0 + 25i along c."]}, "run_times": {"this_property": ["r²SCAN single point with independent-particle optics (9 atoms, 400 k-points, 200-point k-mesh for the optics, 135 bands, k·p interpolation between the k-points): 2.5 min on 4 vCPUs (AMD EPYC)."]}}